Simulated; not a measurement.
{"kind": "a ferroelectric domain wall's energy and its barrier to moving", "material": "Hf₀.₇₅Ce₀.₂₅O₂ (ordered, with one Ce in each 12-atom cell)", "phase": "the polar orthorhombic phase (Pca2₁), with its long axis a, its polar and spacer layers of oxygen stacked along b, and its polar axis c. Its non-polar parent is taken as the cubic fluorite", "condition": "on its own relaxed lattice", "wall": "180° wall on (100), with the tetragonal pattern kept and the polar layers shifted by half a cell", "domains": "B is A under the operation (a,−b,−c) about a cation's site of the cubic fluorite. The tetragonal pattern is the oxygen columns' alternating shift along a.", "route": "As the wall moves, each oxygen stays within its own tetrahedron of cations.", "method": "Plane-wave PAW DFT at 0 K, with no applied field and no zero-point energy, in our DFT code, whose builds are named with the runs below. The main method is r²SCAN+rVV10, on whose forces the structures were relaxed. The periodic cell has 120 sites and two walls, and is 53 Å long. Its first two vectors are the single domain's, and its third was free. The two domains were joined at a plane and relaxed, from 1 start. The learned potential PET-MAD then relaxed 15 shaken or shifted copies of one wall, and DFT tried 1 of the other forms that it found. The step is a climbing elastic band of 7 images, on which one wall moves by 5.31 Å to its next like place, everywhere at once. PET-MAD relaxed 6 starting paths, and DFT 2 of them, with steps that the potential proposed. For those starts and steps, a rough term for long-range electric fields was added to the potential. All that was done again in r²SCAN and PBEsol, each from its own relaxed crystal. The values in LDA and HSE06 are single points on the main method's structures, stretched to each one's own lattice, which tend to agree better than separate relaxations would. Our DFT code's energies are on a 4×4×1 k-mesh through Γ, where the relaxations had it shifted, at a cutoff of 540 eV (510 in HSE06). Its search for lower electronic states was on for each of those points, which were closed shells, without spin. A real wall moves far more easily, by small nuclei and with the help of heat.", "numerical_checks": "In a few early wurtzites and PbTiO₃, VASP's wall energies and barriers on the same structures lay within 3% of these. In 19 walls a search three times as wide changed no energy by over 0.1%, and lowered no barrier by over 3.4 mJ/m² (7%). In short cells of 17 wurtzites and PbTiO₃ the RPA's wall energies lay 3 to 14% over r²SCAN's, and its barriers within 9%. In AgI, CuI and CuBr its energies were 25 to 290% higher, and its barriers up to 41%. In nine fluorites its energies lay within 3%, but for the Pbca wall's, which were about 10 mJ/m² (35 to 71%) lower, and its barriers were up to 54% higher. In longer cells GaN's values moved by under 1%, and the energy and barrier of PbTiO₃'s 90° wall by 1.5 and 11%.", "series": ["Domain walls in Hf₀.₇₅Ce₀.₂₅O₂ (ordered, with one Ce in each 12-atom cell), on its own relaxed lattice, changing the wall", "The 180° wall on (100), with the tetragonal pattern kept and the polar layers shifted by half a cell, moving so that each oxygen stays within its own tetrahedron of cations, in crystals of the fluorite family on their own lattices, changing the crystal"], "lab_check": "No measured wall energy, barrier or binding energy was found for HfO₂ or ZrO₂, so these values are unchecked. Of the first twelve 180° walls calculated in Hf₀.₅Zr₀.₅O₂, the main method's lowest is the one that is locally Pbca, which is the one that has been imaged (PMC8814215). That is a weak test, since earlier calculations agree. A preprint's line scans find more La at two of HfO₂'s walls than in the domains (arXiv:2603.15041), and our mark, set beforehand, was that La paired with a vacancy binds by over 0.05 eV at more than half of the walls. It does so at four of the six that were calculated, one of them by only 0.07 eV, and the other two give no binding, since the vacancy hops. That too is weak, as it tests only a sign, and our rule for telling a hop was settled after those runs.", "doubts": ["Some of these results are doubtful; see the notes after them."], "wall_energy_mJ_per_m2": {"r²SCAN+rVV10": 281.2, "r²SCAN": 255.5, "LDA": 259.7, "HSE06": 237.7}, "barrier_to_one_step_mJ_per_m2": {"r²SCAN+rVV10": 48.4, "r²SCAN": 41.2, "LDA": 26.6}, "frame": "The wall lies in the xy plane, with the domain A above it and B below, and a step moves it upwards, so that B grows. From the non-polar parent, A's cations are shifted against its anions towards +x, and B's towards −x, and at a 90° wall both towards +z as well. A row is a line of atoms along x.", "in_r²SCAN+rVV10": {"single_domain": {"lattice_Å": {"a": 5.307, "b": 5.136, "c": 5.147}, "change_of_polarisation_as_the_wall_passes_by_Berry_phases_µC_per_cm2": 96.8}, "expansion_across_the_wall_pm": 5, "offset_of_A's_cation_lattice_from_B's_along_x_and_y_pm": [-5, -14], "rows_across_the_wall": {"columns": "element, height above the wall (Å), shift along x (Å) from the middle of its four cations in the cubic parent", "rows": ["O -8.7 -0.008", "O -8.7 0.607", "O -6.0 -0.002", "O -6.0 0.376", "O -3.4 0.005", "O -3.4 0.535", "O -0.7 0.007", "O -0.7 0.217", "O 1.9 -0.558", "O 1.9 -0.025", "O 4.6 -0.382", "O 4.6 -0.004", "O 7.2 -0.608", "O 7.2 0.009"]}, "bonds_and_charges": {"about": "An ion's neighbours are the counter-ions within 1.27 times the mean of its three shortest bonds.", "in_a_domain": {"Hf": {"ions_by_number_of_neighbours": {"7": 3}, "shortest_mean_longest_bond_Å": [2.027, 2.151, 2.239], "least_and_most_Bader_charge": [2.72, 2.73]}, "O": {"least_and_most_Bader_charge": [-1.36, -1.27]}, "Ce": {"ions_by_number_of_neighbours": {"7": 1}, "shortest_mean_longest_bond_Å": [2.135, 2.299, 2.383], "least_and_most_Bader_charge": [2.42, 2.42]}}, "within_2.9_Å_of_the_wall": {"Hf": {"ions_by_number_of_neighbours": {"7": 3}, "shortest_mean_longest_bond_Å": [1.992, 2.161, 2.333], "least_and_most_Bader_charge": [2.71, 2.74]}, "O": {"least_and_most_Bader_charge": [-1.36, -1.26]}, "Ce": {"ions_by_number_of_neighbours": {"8": 1}, "shortest_mean_longest_bond_Å": [2.131, 2.353, 2.555], "least_and_most_Bader_charge": [2.42, 2.42]}}, "the_same_at_the_top_of_the_step": {"O": {"least_and_most_Bader_charge": [-1.35, -1.28]}, "Ce": {"ions_by_number_of_neighbours": {"8": 1}, "shortest_mean_longest_bond_Å": [2.177, 2.324, 2.484], "least_and_most_Bader_charge": [2.43, 2.43]}, "Hf": {"ions_by_number_of_neighbours": {"7": 2, "8": 1}, "shortest_mean_longest_bond_Å": [1.974, 2.198, 2.525], "least_and_most_Bader_charge": [2.7, 2.74]}}}, "step": {"wall's_area_in_the_cell_Å2": 26.4, "images'_energies_meV": [0, 24, 67, 80, 75, 72, 32, 15, 1], "share_of_the_step's_dipole_by_formal_charges": [0.0, 0.12, 0.24, 0.31, 0.4, 0.42, 0.7, 0.89, 1.0], "furthest_move": "O, by 0.90 Å", "order": "The cell's 3 moving rows go one after another.", "field_that_would_tilt_every_image_below_the_start_to_first_order_MV_per_cm": 3.3}}, "in_r²SCAN": {"lattice_Å": {"a": 5.322, "b": 5.148, "c": 5.164}, "change_of_polarisation_as_the_wall_passes_by_Berry_phases_µC_per_cm2": 92.6}, "band_edges": {"about": "On the k-mesh, with the potentials lined up in the middles of the domains.", "r²SCAN+rVV10": {"gap_of_a_single_domain_eV": 2.275, "gap_of_the_cell_with_walls_eV": 2.259, "shifts_of_its_valence_and_conduction_edges_eV": [-0.02, -0.03]}, "HSE06": {"gap_of_a_single_domain_eV": 3.814, "gap_of_the_cell_with_walls_eV": 3.765, "shifts_of_its_valence_and_conduction_edges_eV": [-0.01, -0.06]}}, "structure_in_r²SCAN+rVV10": {"about": "The atoms within 5.5 Å of the plane where the domains were joined, in Å.", "cell": [[5.147, 0.0, 0.0], [0.0, 5.136, 0.0], [-0.219, 0.041, 53.143]], "atoms": ["Ce 0.236 0.042 -5.219", "Hf 2.744 2.520 -5.440", "O 2.088 4.125 -4.376", "O 4.547 4.209 -3.376", "O 1.537 1.492 -3.812", "O 4.039 1.574 -4.074", "Hf 0.205 2.519 -2.540", "Hf 2.799 0.133 -2.751", "O 1.761 3.834 -1.628", "O 4.319 3.552 -0.990", "O 1.541 1.326 -1.191", "O 4.119 1.181 -1.552", "Ce 0.275 -0.098 0.067", "Hf 2.866 2.514 -0.107", "O 1.549 3.448 1.198", "O 4.078 3.556 1.565", "O 1.053 0.864 1.975", "O 3.508 0.884 0.914", "Hf 0.231 2.533 2.823", "Hf 2.835 -0.222 2.549", "O 1.509 3.902 3.818", "O 4.017 3.775 4.090", "O 1.048 1.609 4.567", "O 3.722 1.315 3.580", "Ce 0.112 -0.105 5.441", "Hf 2.742 2.556 5.198"]}, "notes_on_the_results": {"doubts": ["In r²SCAN+rVV10: Even in the middles of the domains, atoms lie up to 0.09 Å from the perfect crystal's places, so the two walls may feel each other.", "In r²SCAN: Even in the middles of the domains, atoms lie up to 0.09 Å from the perfect crystal's places, so the two walls may feel each other.", "In PBEsol there is no value, since even a single domain left its structure, once its symmetry was no longer held."]}, "run_times": ["r²SCAN+rVV10 relaxation of the unit cell in our DFT code, with starts or steps proposed by the learned potential PET-MAD, and its Berry phases (12 atoms): 256 s on 8 vCPUs (AMD EPYC).", "r²SCAN+rVV10 relaxations and elastic bands of a clean wall in our DFT code, with starts or steps proposed by the learned potential PET-MAD and a rough term for long-range fields (120 atoms): 5,954 s on 16 vCPUs (Intel Xeon).", "r²SCAN+rVV10 single points in our DFT code, with a search for lower electronic states (120 atoms): 1,008 s on 16 vCPUs (AMD EPYC).", "LDA relaxation of the unit cell in our DFT code, with starts or steps proposed by the learned potential PET-MAD, and its Berry phases (12 atoms): 404 s on 8 vCPUs (Intel Xeon).", "LDA single points in our DFT code, with a search for lower electronic states (120 atoms): 992 s on 16 vCPUs (Intel Xeon).", "HSE06 relaxation of the unit cell in our DFT code, with starts or steps proposed by the learned potential PET-MAD (12 atoms): 240 s on 8 vCPUs (Intel Xeon).", "HSE06 single points in our DFT code, with a search for lower electronic states (120 atoms): 192 s on one H100.", "r²SCAN relaxation of the unit cell in our DFT code, with starts or steps proposed by the learned potential PET-MAD, and its Berry phases (12 atoms): 865 s on 8 vCPUs (Intel Xeon).", "r²SCAN relaxations and elastic bands of a clean wall in our DFT code, with starts or steps proposed by the learned potential PET-MAD and a rough term for long-range fields (120 atoms): 8,244 s on 16 vCPUs (Intel Xeon).", "r²SCAN single points in our DFT code, with a search for lower electronic states (120 atoms): 1,259 s on 16 vCPUs (Intel Xeon).", "PBEsol relaxation of the unit cell in our DFT code, with starts or steps proposed by the learned potential PET-MAD, and its Berry phases (12 atoms): 1,171 s on 8 vCPUs (Intel Xeon).", "PBEsol relaxations and elastic bands of a clean wall in our DFT code, with starts or steps proposed by the learned potential PET-MAD and a rough term for long-range fields (120 atoms): 196 s on 16 vCPUs (AMD EPYC)."]}